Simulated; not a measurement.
{"material": "amorphous SiO₂/largely crystalline HfO₂ with an oxide layer of 50% B and 50% Mo", "family": "dipole layers between amorphous silica and largely crystalline hafnia", "design": {"dopant": "Mo", "codopant": "B", "share": 50}, "added_cations_1e14_per_cm2": {"B": 3.63, "Mo": 3.63}, "method": "Learned potentials made this structure. NEP89 quenched the two films, and PET-MAD relaxed them, and then, with every mass set to 25 u, melted the middle of the stack at 5000 K, held it at 3200 K for 4.5 ps, cooled it to 1400 K in 9 ps and then to 100 K, and relaxed it. r²SCAN at 500 eV (PAW, Γ point, dipole correction) then relaxed it for up to 12 steps, towards 0.12 eV/Å. Atoms tagged 0 stayed where the potentials put them, and those tagged 2 moved as one body. The undoped stacks' and crystalline oxides' values were calculated beforehand in the DFT code, with the same PAW files. A threshold shift is the vacuum step of a blank, which is the same stack with a layer of HfO₂, less this stack's.", "check_against_measurements": "This method missed its check: for six elements, differences between mean shifts were 0.32 V off, where 0.25 was allowed and predicting no change gives 0.44. That supports a large change's direction, and not its size. The other quantities are unchecked. No measured shift was compared for B. No measured shift was compared for Mo.", "limits": "There is no silicon channel, gate metal or fixed charge, and the layer was put at the interface by hand. The potentials have no explicit long-range electrostatics. PET-MAD's energies favour large dipoles more than r²SCAN's do, so it probably exaggerates differences between layers. The slab's free faces can set its gap. The melt's height is fixed by an assumed volume for each oxide, which the added thickness mostly repeats.", "note": "This is one small glass. Its step scatters from glass to glass by 0.6 to 1.2 V, depending on the layer, so only the mean of many is a prediction. A state's shares are as the DFT code divides it among the atoms, and another division would give other shares.", "zero_of_the_shifts": "The blank only adds HfO₂ to HfO₂, which should shift nothing, yet its vacuum step lies 0.26 ± 0.05 V from that of the stack with no layer, for an unknown cause. So the zero of these shifts is unsure by about that much, and those from the blank were mostly more negative than the measured ones. This layer's mean shift is negative from the blank and positive from the stack with no layer, so the calculation doesn't show which way it moves a threshold.", "threshold_shift_of_all_cells_V": {"mean": -0.224, "standard_error": 0.072, "cells": 122, "mean_from_the_stack_with_no_layer": 0.048}, "r2SCAN": {"vacuum_step_hafnia_less_silica_eV": -1.995, "slab_gap_eV": 2.175, "highest_filled_state_shares": {"O": 0.95, "Si": 0.03, "Hf": 0.0, "Mo": 0.01, "B": 0.0}, "lowest_empty_state_shares": {"O": 0.36, "Si": 0.0, "Hf": 0.06, "Mo": 0.57, "B": 0.0}, "threshold_shift_V": 0.204, "largest_force_left_eV_per_angstrom": 0.095, "dopants": {"B": {"effective_coordination_number": 2.97, "oxygen_bond_angstrom": 1.365, "share_of_its_oxygens_on_Si": 0.36, "share_of_its_oxygens_on_Hf": 0.55}, "Mo": {"effective_coordination_number": 3.99, "oxygen_bond_angstrom": 1.803, "share_of_its_oxygens_on_Si": 0.17, "share_of_its_oxygens_on_Hf": 0.56}}, "Si_O_Si_bridges": 44, "oxygens_on_one_Si": 8, "O_O_bonds": 0}, "structure_from_the_learned_potentials": {"cell_angstrom": [10.5, 10.5, 30.0], "elements": "O O Si O Si O Si O O O O Si O Si O O Si O O O O O O Si O O O O Si O O O Si Si Si O O Si O O Si O Si O O Si Si O O Si O Si Si O Si Si O O O O O O O O O O O Si O O Si Si Hf O O Hf O Hf Hf O O O O O O Hf O Hf O O O O O Hf Hf O Hf Hf O O Hf Hf O O Hf Hf Hf O O Hf O Hf O O O O O O Hf Hf O O O Hf O Hf O O O O O O O O O O O O Hf O O O Hf Hf O O Mo O O O O O O O B O O O O O O Mo O B O B Mo Mo B O", "tags": "11100011000100101010111111001111011110100100110001010000101110011011010122222211221222221121222212211121121121211122221212121121112111112112112111111111111111111111111111", "positions_angstrom": [[6.381, 2.623, 10.521], [6.218, 0.038, 10.733], [0.442, 6.36, 11.013], [10.055, 2.446, 9.165], [4.059, 4.326, 6.215], [10.076, 6.903, 8.006], [1.455, 6.46, 13.767], [7.779, 1.372, 12.366], [9.13, 8.247, 6.128], [6.52, 6.773, 7.97], [8.006, 0.011, 6.06], [5.017, 9.449, 10.79], [5.602, 4.932, 6.149], [1.937, 6.441, 5.907], [1.239, 7.315, 9.954], [5.473, 0.71, 6.797], [6.781, 5.483, 12.487], [7.048, 4.171, 8.202], [7.273, 7.026, 12.464], [9.766, 10.467, 7.913], [8.996, 0.323, 10.304], [5.478, 8.116, 10.017], [3.781, 10.16, 10.038], [3.082, 1.058, 9.677], [4.838, 4.659, 9.767], [9.804, 7.19, 11.766], [3.003, 5.303, 5.369], [2.064, 6.485, 7.532], [8.875, 0.275, 11.903], [8.712, 0.273, 17.152], [1.869, 3.994, 9.47], [2.141, 1.613, 12.979], [3.913, 1.186, 6.641], [8.354, 7.845, 11.621], [6.378, 4.098, 9.809], [2.845, 6.017, 14.468], [1.485, 6.013, 12.208], [9.46, 9.825, 6.423], [7.12, 5.003, 10.942], [7.665, 1.368, 8.254], [1.809, 9.397, 6.164], [8.053, 7.849, 10.013], [6.841, 5.403, 7.146], [6.835, 9.361, 8.173], [8.394, 9.302, 12.3], [0.385, 3.599, 10.025], [6.793, 7.977, 9.028], [0.389, 10.054, 5.639], [3.007, 0.001, 5.932], [4.68, 10.343, 13.521], [3.948, 2.685, 5.922], [3.486, 3.906, 9.228], [1.074, 7.456, 8.367], [0.328, 6.162, 5.602], [9.141, 1.09, 8.929], [9.542, 6.713, 6.48], [3.225, 7.864, 15.934], [3.537, 4.511, 7.695], [4.625, 9.202, 12.36], [5.179, 1.216, 12.762], [10.254, 5.078, 10.26], [3.166, 1.264, 8.087], [1.465, 8.93, 7.727], [0.473, 2.998, 11.525], [3.762, 2.482, 10.052], [2.218, 7.992, 5.402], [10.367, 0.575, 12.419], [6.346, 1.412, 11.601], [8.254, 5.712, 6.366], [1.641, 0.958, 10.42], [6.946, 0.243, 7.303], [1.02, 1.523, 11.82], [9.935, 8.77, 24.194], [2.931, 2.272, 22.625], [8.18, 4.676, 24.621], [8.184, 0.862, 23.106], [9.929, 2.275, 22.622], [4.682, 0.862, 23.109], [6.481, 7.333, 20.462], [6.256, 3.538, 18.924], [2.932, 7.52, 22.609], [1.183, 9.914, 24.626], [1.18, 8.03, 14.061], [8.186, 9.919, 24.626], [9.933, 4.993, 22.806], [6.434, 8.771, 24.198], [6.432, 10.247, 22.816], [1.185, 6.108, 23.089], [8.43, 3.546, 19.966], [8.3, 1.08, 20.911], [4.68, 9.918, 24.631], [0.223, 8.135, 16.699], [9.938, 7.521, 22.606], [2.934, 3.526, 24.207], [6.432, 3.529, 24.202], [8.181, 2.233, 24.578], [2.795, 2.479, 20.561], [9.931, 3.527, 24.204], [9.934, 10.247, 22.81], [3.168, 10.434, 14.256], [4.569, 10.406, 19.088], [7.993, 4.693, 18.218], [4.684, 2.231, 24.582], [10.1, 1.298, 18.891], [8.434, 10.208, 19.165], [1.183, 0.861, 23.104], [10.023, 2.532, 20.519], [9.265, 6.221, 18.816], [1.183, 7.472, 24.564], [10.372, 1.507, 16.508], [1.183, 4.67, 24.622], [1.724, 9.09, 15.641], [0.276, 5.554, 14.506], [4.79, 10.216, 17.115], [6.433, 4.994, 22.801], [8.186, 7.478, 24.56], [6.428, 2.273, 22.622], [2.935, 4.991, 22.808], [3.082, 7.426, 20.419], [8.184, 6.111, 23.087], [4.728, 6.352, 21.05], [4.684, 4.675, 24.622], [8.131, 6.228, 21.072], [2.933, 8.769, 24.196], [4.128, 4.137, 17.388], [9.741, 7.322, 20.381], [1.179, 2.228, 24.579], [4.112, 3.914, 20.19], [1.185, 0.007, 17.19], [3.47, 6.269, 18.824], [6.435, 7.524, 22.608], [5.072, 8.718, 20.03], [1.167, 3.576, 20.335], [7.955, 8.481, 17.879], [1.19, 1.021, 20.997], [5.028, 3.229, 14.831], [4.687, 7.477, 24.56], [6.317, 6.04, 18.789], [6.604, 2.223, 20.386], [2.933, 10.245, 22.813], [9.489, 3.481, 17.251], [4.737, 1.246, 20.876], [4.684, 6.11, 23.087], [1.248, 10.462, 19.176], [5.501, 9.878, 14.817], [8.937, 5.812, 16.404], [5.876, 4.669, 14.912], [2.94, 1.248, 18.987], [8.82, 1.48, 15.247], [1.035, 0.498, 14.852], [1.223, 5.374, 17.155], [6.638, 0.878, 16.17], [10.263, 9.146, 19.54], [0.901, 3.089, 15.678], [5.622, 10.467, 16.067], [2.724, 9.152, 19.454], [7.979, 8.707, 20.451], [6.839, 4.484, 16.445], [7.474, 4.677, 13.768], [4.884, 6.157, 15.63], [5.292, 5.359, 13.086], [4.69, 4.9, 18.762], [8.419, 8.265, 15.195], [3.654, 6.694, 15.352], [1.2, 6.739, 20.837], [2.077, 0.774, 14.033], [8.988, 7.667, 16.657], [0.126, 4.656, 16.127], [7.981, 0.848, 16.104], [6.548, 0.627, 19.118]]}, "structure_after_r2SCAN": {"cell_angstrom": [10.5, 10.5, 30.0], "elements": "O O Si O Si O Si O O O O Si O Si O O Si O O O O O O Si O O O O Si O O O Si Si Si O O Si O O Si O Si O O Si Si O O Si O Si Si O Si Si O O O O O O O O O O O Si O O Si Si Hf O O Hf O Hf Hf O O O O O O Hf O Hf O O O O O Hf Hf O Hf Hf O O Hf Hf O O Hf Hf Hf O O Hf O Hf O O O O O O Hf Hf O O O Hf O Hf O O O O O O O O O O O O Hf O O O Hf Hf O O Mo O O O O O O O B O O O O O O Mo O B O B Mo Mo B O", "tags": "11100011000100101010111111001111011110100100110001010000101110011011010122222211221222221121222212211121121121211122221212121121112111112112112111111111111111111111111111", "positions_angstrom": [[6.463, 2.643, 10.514], [6.295, 0.056, 10.696], [0.506, 6.337, 10.993], [10.055, 2.446, 9.165], [4.059, 4.326, 6.215], [10.076, 6.903, 8.006], [1.925, 6.35, 13.591], [7.869, 1.362, 12.354], [9.13, 8.247, 6.128], [6.52, 6.773, 7.97], [8.006, 0.011, 6.06], [5.09, 9.47, 10.771], [5.602, 4.932, 6.149], [1.937, 6.441, 5.907], [1.24, 7.346, 9.946], [5.473, 0.71, 6.797], [7.048, 5.405, 12.404], [7.048, 4.171, 8.202], [7.308, 7.005, 12.41], [9.766, 10.467, 7.913], [9.046, 0.309, 10.3], [5.489, 8.115, 10.008], [3.836, 10.18, 10.059], [3.124, 1.061, 9.672], [4.88, 4.661, 9.776], [9.86, 7.135, 11.773], [3.003, 5.303, 5.369], [2.064, 6.485, 7.532], [8.95, 0.25, 11.896], [9.518, -0.043, 17.018], [1.91, 3.952, 9.473], [2.28, 1.485, 12.908], [3.913, 1.186, 6.641], [8.418, 7.826, 11.598], [6.425, 4.104, 9.784], [3.407, 5.982, 14.115], [1.68, 5.959, 12.046], [9.46, 9.825, 6.423], [7.28, 5.009, 10.828], [7.665, 1.368, 8.254], [1.809, 9.397, 6.164], [8.078, 7.865, 9.999], [6.841, 5.403, 7.146], [6.835, 9.361, 8.173], [8.47, 9.277, 12.299], [0.425, 3.567, 10.032], [6.793, 7.977, 9.028], [0.389, 10.054, 5.639], [3.007, 0.001, 5.932], [4.929, 10.343, 13.485], [3.948, 2.685, 5.922], [3.527, 3.901, 9.231], [1.074, 7.456, 8.367], [0.328, 6.162, 5.602], [9.141, 1.09, 8.929], [9.542, 6.713, 6.48], [3.766, 7.715, 15.704], [3.537, 4.511, 7.695], [4.772, 9.199, 12.347], [5.292, 1.242, 12.728], [10.31, 5.052, 10.262], [3.166, 1.264, 8.087], [1.465, 8.93, 7.727], [0.542, 2.961, 11.537], [3.83, 2.474, 10.042], [2.218, 7.992, 5.402], [10.439, 0.539, 12.422], [6.446, 1.427, 11.567], [8.254, 5.712, 6.366], [1.672, 0.95, 10.384], [6.946, 0.243, 7.303], [1.087, 1.479, 11.809], [10.942, 8.594, 24.053], [3.938, 2.097, 22.484], [9.187, 4.501, 24.48], [9.19, 0.687, 22.965], [10.936, 2.099, 22.481], [5.689, 0.687, 22.968], [7.52, 7.207, 20.273], [7.165, 3.343, 18.818], [3.938, 7.345, 22.468], [2.19, 9.739, 24.485], [1.581, 7.881, 13.962], [9.193, 9.743, 24.486], [10.94, 4.818, 22.665], [7.44, 8.596, 24.057], [7.438, 10.072, 22.676], [2.191, 5.932, 22.948], [9.355, 3.371, 19.875], [9.277, 0.91, 20.796], [5.686, 9.742, 24.49], [0.742, 8.046, 16.607], [10.945, 7.345, 22.465], [3.94, 3.35, 24.066], [7.439, 3.354, 24.061], [9.187, 2.057, 24.437], [3.746, 2.296, 20.42], [10.938, 3.351, 24.063], [10.941, 10.072, 22.669], [3.454, 10.433, 14.256], [5.516, 10.226, 19.011], [8.826, 4.501, 18.102], [5.691, 2.055, 24.441], [10.986, 1.095, 18.758], [9.35, 9.997, 19.097], [2.19, 0.686, 22.963], [10.964, 2.356, 20.381], [10.056, 6.176, 18.663], [2.189, 7.296, 24.424], [11.084, 1.375, 16.522], [2.19, 4.495, 24.481], [2.249, 8.933, 15.505], [0.928, 5.304, 14.407], [5.609, 9.94, 17.071], [7.44, 4.818, 22.66], [9.192, 7.303, 24.419], [7.435, 2.098, 22.481], [3.941, 4.815, 22.667], [4.099, 7.279, 20.306], [9.19, 5.936, 22.946], [5.766, 6.186, 20.894], [5.691, 4.499, 24.482], [9.121, 6.052, 20.936], [3.939, 8.594, 24.056], [4.951, 3.887, 17.435], [10.74, 7.17, 20.27], [2.185, 2.052, 24.438], [5.06, 3.775, 20.188], [2.067, -0.129, 17.054], [4.396, 6.13, 18.696], [7.442, 7.348, 22.467], [6.022, 8.554, 19.982], [2.117, 3.376, 20.148], [8.575, 8.262, 18.074], [2.149, 0.845, 20.849], [5.836, 2.962, 14.89], [5.693, 7.302, 24.419], [7.215, 5.85, 18.673], [7.569, 2.053, 20.275], [3.939, 10.07, 22.672], [10.369, 3.325, 17.271], [5.697, 1.085, 20.762], [5.69, 5.934, 22.946], [2.205, 10.288, 19.016], [5.858, 9.853, 14.678], [9.762, 5.574, 16.373], [6.491, 4.498, 14.878], [3.901, 1.073, 18.856], [9.446, 1.571, 15.397], [1.271, 0.275, 14.766], [2.084, 5.264, 16.966], [7.409, 0.486, 15.961], [11.228, 8.951, 19.362], [1.712, 2.875, 15.651], [6.283, 10.238, 15.93], [3.67, 9.002, 19.386], [9.04, 8.578, 20.514], [7.557, 4.446, 16.366], [7.959, 4.71, 13.611], [5.325, 5.896, 15.506], [5.658, 4.99, 13.071], [5.575, 4.736, 18.73], [8.757, 7.87, 15.38], [4.181, 6.54, 15.107], [2.196, 6.57, 20.709], [2.287, 0.651, 13.961], [9.584, 7.418, 16.771], [0.946, 4.469, 16.04], [8.724, 0.652, 16.069], [7.497, 0.46, 19.018]]}, "run_times": ["melt and quench of 2 cells with the learned potential PET-MAD, 64 runs (170 atoms): 2,168 to 5,358 s each on 4 vCPUs (AMD EPYC, Intel Xeon).", "r²SCAN relaxation, 128 runs (170 atoms): 112 to 1,341 s each on 16 vCPUs (AMD EPYC, Intel Xeon).", "HSE06 single point, 4 runs (170 atoms): 652 to 922 s each on 16 vCPUs (AMD EPYC, Intel Xeon)."]}